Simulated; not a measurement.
{"formula": "SrRh2As2", "space_group": "I4/mmm", "property": "orbital make-up of the electronic states", "method": {"name": "r²SCAN, with Löwdin's projections of the states", "program": "our DFT code", "known_error": "In our tests on 61 crystals, our DFT code and VASP agreed within 0.05 eV on a centre and 1 point on a share nine times in ten, but another choice of orbitals often changes a share by 10 to 60% of itself, and typically moves a centre by 0.1 eV, or by 0.3 for an early metal's d and 0.7 for a metal's p."}, "notes": ["Our DFT code projects the states on free atoms' orbitals, made orthogonal by Löwdin's method, and our own script averages over energy, so counts and shares are approximate.", "A shell's centre is the mean energy of the middle 80% of its filled states, over all its element's atoms, and its marks are the means around their 10% and 90% points. Its count includes its share of the bonds, so a formally empty shell has one too.", "Energies are from the Fermi level, and states are counted down to −12 eV, or −17 for As 4s and As 4p. A shell may have gaps between its marks, so its centre is a mean and needn't be a level. Weight in a distant band can pull a mark far out, and the centre too.", "Densities of states are of both spins, and are converged to about 5%, except beside narrow peaks and in dips. Those at the Fermi level are averaged over about 0.1 eV, so beside a steep edge they take in its tail.", "The rest of the states lies in shells that aren't named, such as most elements' outer s, or in no orbital, as between the atoms. Most metals' empty p shells aren't projected on, so their neighbours' counts and shares take in part of that weight.", "The empty d shell of Sr is projected on for the shares, and not for the counts.", "The d shell of Sr is wide enough to take in part of the neighbours' states, so its weight at the Fermi level can be too high.", "The remaining notes are on the crystal's structure and ground state.", "A real form can lie above another if it is made at high pressure or temperature. DFT can also misrank two forms, as r²SCAN puts rutile above anatase, and hcp Co above bcc."], "structure": {"cell": {"a": 4.057, "c": 12.102}, "sites": [["Sr", "2a", 0, 0, 0], ["Rh", "4d", 0, 0.5, 0.25], ["As", "4e", 0, 0, 0.3631]], "relaxed_in": "r²SCAN", "starting_structure": "a calculated one from the Materials Project"}, "values": {"filled_shells": {"Rh 4d": {"electrons_per_atom": 8.2, "centre_eV": -3.38, "lower_mark_eV": -5.5, "upper_mark_eV": -1.6}, "As 4s": {"electrons_per_atom": 1.7, "centre_eV": -12.08, "lower_mark_eV": -12.8, "upper_mark_eV": -6.6}, "As 4p": {"electrons_per_atom": 3.8, "centre_eV": -4.38, "lower_mark_eV": -6.1, "upper_mark_eV": -1.2}}, "states_at_the_fermi_level_per_eV_per_atom": 0.63, "mean_states_per_eV_per_atom_in_ranges_from_the_fermi_level": {"−1.5 to 0 eV": 0.35, "−0.3 to 0 eV": 0.47, "0 to 0.3 eV": 0.95, "0 to 1.5 eV": 0.65}, "shares_at_the_fermi_level_percent": {"Rh 4d": 52, "As 4p": 26, "Sr 4d": 14, "As 4s": 2, "the rest": 6}, "states_at_the_fermi_level_per_eV_per_atom_of_its_element": {"Sr 4d": 0.44, "Rh 4d": 0.81, "As 4s": 0.032, "As 4p": 0.4}}, "ground_state": {"method": "r²SCAN", "program": "our DFT code", "energy_above_hull_meV_per_atom": 8, "magnetic_order": "none"}, "notes_on_the_results": {"notes": ["Within 1.5 eV of the Fermi level the density of states, per eV and atom and averaged over about 0.1 eV, is highest (1.16) at +0.30 eV. It stays above half of that from −0.08 to +0.62 eV. Within 1.5 eV of the Fermi level it is lowest (0.26) at −0.80 eV.", "The remaining notes are on the crystal's structure and ground state.", "The crystal lies 8 meV per atom above another structure of this formula, one from our own calculations in space group P2_1/c."]}, "run_times": {"this_property": ["Our DFT code, r²SCAN single point with density of states, 2 runs (5 atoms, 9×9×9 k-mesh, 17×17×17 k-mesh for the density of states): 22 to 43 s each on 4 vCPUs.", "Of these, the runs added for the analysis of the shells used 2.9 vCPU-minutes.", "Of these, the runs added for the analysis of the Fermi level used 88 vCPU-seconds."]}}